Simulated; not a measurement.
{"formula": "KLa4Te5", "space_group": "Immm", "property": "plasma frequency and Fermi velocity", "method": {"name": "r²SCAN+rVV10", "program": "The DFT code and BoltzTraP2 26.3.1", "known_error": "In our tests on 28 metals, its plasma frequencies missed the measured ones by 13% in the median and were mostly too high, most of all in the magnets Fe and FeSn, at 1.7 and 2.6 times the measured."}, "notes": ["BoltzTraP2 interpolated the bands from 268 irreducible k-points. The sums over the Fermi surface are at 300 K, without spin–orbit coupling. The plasma frequency is Drude's, unscreened. All electrons are taken to have one mean free path λ, which isn't calculated. Correlations that make electrons heavier are left out."], "structure": {"cell": {"a": 4.588, "b": 6.514, "c": 23.286}, "sites": [["K", "2a", 0, 0, 0], ["La", "4i", 0, 0, 0.2044], ["La", "4i", 0, 0, 0.3997], ["Te", "2d", 0.5, 0, 0.5], ["Te", "4j", 0.5, 0, 0.106], ["Te", "4j", 0.5, 0, 0.3021]], "relaxed_in": "r²SCAN+rVV10", "starting_structure": "a calculated one from the Alexandria database"}, "values": {"plasma_frequency_eV": 3.06, "rms_fermi_velocity_1e5_m_per_s": 5.19, "resistivity_times_mean_free_path_1e-16_ohm_m2": 28.5, "lowest_plasma_frequency_eV": 1.92, "highest_plasma_frequency_eV": 3.71, "resistivity_times_mean_free_path_along_best_axis_1e-16_ohm_m2": 21.4, "resistivity_times_mean_free_path_along_worst_axis_1e-16_ohm_m2": 61.7}, "ground_state": {"method": "r²SCAN+rVV10", "program": "dft", "energy_above_hull_meV_per_atom": 16, "magnetic_order": "none"}, "notes_on_the_results": {"notes": ["The plasma frequency is 3.71 eV along b, 3.27 along a and 1.92 along c, with a root mean square of 3.06. On their own k-mesh, these sums have 0.46 states per eV and atom at the Fermi level.", "The resistivity times λ is 21.4 × 10⁻¹⁶ Ω m² along b, 23.6 along a and 61.7 along c, with a harmonic mean of 28.5."]}, "run_times": {"this_property": ["r²SCAN+rVV10 single point with band energies, 5 runs (10 atoms, 120 k-points): from 15 s (bands at 48 k-points) to 82 s (bands at 320 k-points) on 16 vCPUs (Intel Xeon), summing to 3.0 min.", "BoltzTraP2, band interpolation and Boltzmann transport, 3 runs (10 atoms, 5 bands): from 2 s (48 irreducible k-points) to 3 s (268 irreducible k-points) on 4 vCPUs (AMD EPYC), summing to 8 s.", "Together these used 49 vCPU-minutes."]}}